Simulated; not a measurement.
{"formula": "Sb2S3", "space_group": "Pnma", "property": "point defect", "of": {"defect": "interstitial H"}, "method": {"name": "HSE06 supercell at one k-point, with the atoms relaxed from where r²SCAN+rVV10 left them after a search in PBEsol, and corrected for its size, with r²SCAN+rVV10's changes of energy in a larger supercell of 120 atoms", "program": "VASP 6.6.1, with our DFT code for the band gap and the permittivities, and pydefect 0.10.1 for the correction", "known_error": "Hydrogen's levels were 0.09 eV from measured ones on average in eight semiconductors; those tests had no larger supercell and no relaxation in the hybrid."}, "notes": ["Charges from +1 to −1 were calculated, in a supercell of 60 atoms whose images lie 11.2 Å apart. There, at one mean-value k-point, away from Γ, VASP relaxed 22 defect structures with PBEsol, and then, with r²SCAN+rVV10, the best at each charge that the defect held. A relaxation stops, often at its first step in the second functional, once it is predicted to gain under 4 meV more in the first or 8 meV in the second, and that gain is counted. One that runs out of steps may have up to 50 meV left. The size correction (after Kumagai and Oba) uses a static permittivity of 11 to 124 by axis.", "Only its likeliest places were calculated, so a lower one may have been missed. Only the nearest neighbours are listed, so longer bonds may be left out.", "The remaining notes are on the crystal's structure and ground state.", "The gap in r²SCAN+rVV10 is typically 20 to 30% too narrow, by our tests."], "caution": "The crystal's structure or ground state is in some doubt; see the notes after the results.", "structure": {"cell": {"a": 11.472, "b": 3.841, "c": 11.215}, "sites": [["Sb", "4c", 0.029, 0.25, 0.1734], ["Sb", "4c", 0.3525, 0.25, 0.9652], ["S", "4c", 0.0496, 0.25, 0.6224], ["S", "4c", 0.2048, 0.25, 0.3092], ["S", "4c", 0.376, 0.25, 0.5607]], "relaxed_in": "r²SCAN+rVV10", "starting_structure": "a measured one from the Crystallography Open Database"}, "values": {"host_band_gap_eV": 1.83, "stable_charges": [1, -1], "transition_levels": [{"charges": "+1/-1", "above_valence_band_eV": 1.37, "below_conduction_band_eV": 0.46}]}, "ground_state": {"method": "r²SCAN+rVV10", "program": "our DFT code", "energy_above_hull_meV_per_atom": 0, "magnetic_order": "none"}, "notes_on_the_results": {"notes": ["VASP then relaxed the perfect cell and two of the defect's structures in HSE06, on the same lattice but without dispersion forces. The perfect cell's atoms moved by up to 0.04 Å, which gained 0.26 eV, and the defect's structures were given the same moves beforehand. The valence-band top is the perfect cell's highest level, moved by r²SCAN's step from its k-point to the true top. The gap of 1.83 eV is HSE06's by our DFT code on r²SCAN's structure, plus the 0.01 eV by which relaxing widened it at the cell's k-point. These values leave out spin–orbit coupling, which narrows the ground state's gap by 0.05 eV.", "With r²SCAN+rVV10, VASP also relaxed the states that are stable or nearly so in a larger supercell, of 120 atoms whose images lie 16.0 Å apart, and corrected them likewise. That changed their energies by −0.01 eV at +1 and +0.07 eV at −1. HSE06 wasn't run in that cell, and its energies at those charges are given the same changes.", "As the Fermi level rises through the gap, the defect's charge goes from +1 to −1. (+1/−1) lies 1.37 eV above the valence-band top and 0.46 eV below the conduction-band bottom. It takes more than one electron at once (negative U), and there the charge 0 lies 0.46 eV higher by a hydrogen-like estimate.", "Counting from the valence-band top, the study from r²SCAN+rVV10's energies, in HSE06's gap of 1.82 eV on r²SCAN's structure, has (+1/−1) at 1.27 eV.", "At a charge of +1, it has 1 S at 1.35 Å. At a charge of −1, it has 1 Sb at 1.73 Å, and one Sb atom has moved 0.9 Å towards it.", "The defect's own relaxation in HSE06 gained 0.03 eV at +1 and 0.06 eV at −1.", "From H₂ gas at 1000 K and 1 bar, whatever else that would form, H⁺ costs −0.13 eV with the Fermi level at the valence-band top.", "The remaining notes are on the crystal's structure and ground state.", "Only estimates put some other structures of this formula higher, so one may still be lower. They rest partly on a stored DFT result in ABINIT's r²SCAN, shifted by a fit to the scale of our DFT code's r²SCAN+rVV10, and partly on a structure that a learned potential relaxed, and DFT didn't."]}, "run_times": {"this_property": ["Our DFT code, r²SCAN single point, 2 runs (20 atoms): 10 s (20 k-points) and 14 s (90 k-points) on 4 vCPUs.", "Our DFT code, r²SCAN single point with band energies, 6 runs (20 atoms): from 13 s (48 k-points, bands at 4 k-points) to 35 s (20 k-points, bands at 16 k-points) on 4 vCPUs, summing to 2.1 min.", "Our DFT code, HSE06 single point with band energies (20 atoms, 32 k-points, bands at 2 k-points): 1.9 min on 32 vCPUs (AMD EPYC).", "Our DFT code, r²SCAN DFPT Γ-point phonons, permittivity and Born charges with their ground state (20 atoms, 32 k-points, further k-points of its own for the field's response): 2.3 min on 16 vCPUs (AMD EPYC).", "Our DFT code, r²SCAN DFPT Γ-point phonons with their ground state (20 atoms, 126 k-points): 2.0 min on 16 vCPUs (AMD EPYC).", "pydefect, finite-size charge corrections, 26 runs: 2 to 4 s each on 4 vCPUs, summing to 70 s.", "Its runs, timed or not, include those on the perfect crystal, and the semilocal search for the defect's structures."]}}